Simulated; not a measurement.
{"formula": "Cd2SeS", "space_group": "I-42d", "property": "refractive index and optical absorption", "method": {"name": "r²SCAN+rVV10 by independent particles, moved to HSE06's gap, without excitons, local fields, phonons or spin–orbit coupling", "program": "dft", "known_error": "In our tests on 54 crystals with direct gaps over 1.2 eV, it missed the refractive index measured below the gap by 3% on average, while Abbe numbers were about a quarter too high, and absorption near the edge was often only half the measured."}, "notes": ["The onsets share the error of HSE06's gap. In our tests on 150 semiconductors to which it gave 1 to 4 eV, HSE06 missed the measured gap by 0.3 eV on average, and was up to about 1 eV too narrow in ionic ones.", "The remaining notes are on the crystal's structure and ground state.", "The gap in r²SCAN+rVV10 is typically 20 to 30% too narrow, by our tests."], "caution": "Some of these results are doubtful; see the notes after them.", "values": {"refractive_index_at_long_wavelengths": 2.39, "electronic_permittivity": 5.73, "refractive_index_at_589_nm": 2.64, "birefringence_at_long_wavelengths": 0.001, "birefringence_at_589_nm": 0.004, "abbe_number": null, "onset_of_direct_absorption_at_1_per_μm_eV": 1.83, "onset_above_band_gap_eV": 0.04, "onset_of_direct_absorption_at_10_per_μm_eV": 3.09, "direct_absorption_at_589_nm_per_μm": 4.3, "efficiency_of_an_ideal_solar_cell_0.5_μm_thick_by_direct_absorption_percent": 25.7}, "measured": ["Measured on Cd2SeS (alloy, P63mc): refractive index 2.35 (film, transmission)."], "structure": {"cell": {"a": 5.976, "c": 11.94}, "sites": [["Cd", "8d", 0.2646, 0.25, 0.125], ["Se", "4a", 0, 0, 0], ["S", "4b", 0, 0, 0.5]], "relaxed_in": "r²SCAN+rVV10", "starting_structure": "a calculated one from the Alexandria database"}, "ground_state": {"method": "r²SCAN+rVV10", "program": "dft", "energy_above_hull_meV_per_atom": 4, "magnetic_order": "none"}, "notes_on_the_results": {"notes": ["Every transition is moved up by 0.55 eV, which makes the least direct gap 1.79 eV, as in HSE06. That is also its band gap.", "The transition across r²SCAN+rVV10's least direct gap, at Γ, is allowed: its Kane energy 2|p|²/m is 9.33 eV, as a mean over polarisations (9.4 across c and 9.3 along c). That is summed over the 3 transitions within about 0.03 eV of the lowest.", "The polarisations' onsets lie close together: their spread, from where one reaches 1 per μm to where all do, is 0.02 eV.", "Up to 9 eV, the mean ε₂, smoothed, has peaks of 5.4 at 4.5 eV, 9.0 at 6.2 eV and 7.7 at 8.4 eV.", "Light of 589 nm lies above the direct gap, so the index there is the real part of a complex one, which we haven't tested and which can change fast with the wavelength. The mean index doesn't rise from 656 nm to 486, where it is 2.68 and 2.61, so it has no Abbe number.", "Sunlight (AM1.5G) offers 19.9 mA/cm² above the band gap of 1.79 eV, of which a film 500 nm thick on a mirror, with no reflection at its front, absorbs 18.7. With only the radiative loss of a perfect absorber with that gap, a film's efficiency would be 25.7%.", "Spin–orbit coupling, which is left out, narrows the band gap by 0.06 eV, and may move the onsets by as much."]}, "run_times": {"this_property": ["HSE06 single point (8 atoms, 75 k-points): 17 s on 16 vCPUs (AMD EPYC).", "r²SCAN+rVV10 single point with independent-particle optics, 2 runs (8 atoms, 75 k-points): 35 s (1 k-point for the optics, 13 empty bands) and 2.1 min (39 empty bands) on 4 vCPUs (AMD EPYC).", "Together these used 15 vCPU-minutes."]}}